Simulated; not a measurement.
{"formula": "La3PdCu3", "space_group": "Imm2", "property": "relaxed structure and formation energy", "method": {"name": "r²SCAN", "program": "dft", "known_error": "On alloys and other crystals with few anions or none in our tests, it missed measured formation enthalpies by 0.05 eV per atom and volumes by 1.5% on average. Its competing phases and elements may have used any of our builds. Put on one zero, their energies agreed within 0.13 meV per atom in nine of ten, but about one magnetic run in fifty ended in another state."}, "notes": ["A learned potential took the relaxation's first steps, and DFT finished it. No distortion of lower symmetry was looked for, except any that an order of spins or orbitals brings, so the crystal may be unstable against one.", "In our tests the cohesive energies of 22 transition metals missed by 0.4 eV per atom on average, and a compound carries its elements' errors in proportion.", "The states at the Fermi level are averaged over about 0.1 eV.", "A label such as La1 counts that element's sites, in the structure's order.", "The formation energy is relative to double hcp La, fcc Pd (ferromagnetic in r²SCAN, unlike the real metal; the moments lower that metal by about 10 meV per Pd atom) and fcc Cu.", "Our list of phases has no other structure of this formula, so none was compared."], "structure": {"cell": {"a": 3.949, "b": 4.344, "c": 19.404}, "sites": [["La", "2a", 0, 0, 0], ["La", "2a", 0, 0, 0.365], ["La", "2b", 0, 0.5, 0.1802], ["Pd", "2b", 0, 0.5, 0.6173], ["Cu", "2a", 0, 0, 0.5422], ["Cu", "2a", 0, 0, 0.8135], ["Cu", "2b", 0, 0.5, 0.7488]], "relaxed_in": "r²SCAN", "before_relaxation": {"source": "a calculated one from the Alexandria database", "space_group": "Imm2", "cell": {"a": 3.955, "b": 4.412, "c": 19.312}, "sites": [["La", "2a", 0, 0, 0], ["La", "2a", 0, 0, 0.3619], ["La", "2b", 0, 0.5, 0.1784], ["Pd", "2b", 0, 0.5, 0.6149], ["Cu", "2a", 0, 0, 0.5373], ["Cu", "2a", 0, 0, 0.8142], ["Cu", "2b", 0, 0.5, 0.7475]]}}, "values": {"formation_energy_eV_per_atom": -0.332, "energy_above_hull_meV_per_atom": 39, "cohesive_energy_eV_per_atom": 4.27, "band_gap_eV": 0.0, "states_at_fermi_level_per_eV_per_atom": 0.73, "unenhanced_sommerfeld_coefficient_mJ_per_K2_per_mol_of_atoms": 1.71, "density_g_per_cm3": 7.12, "volume_Å3_per_atom": 23.78, "magnetic_order": "antiferromagnetic", "kind_of_order_is_decided_in_this_method": true, "net_moment_μB_per_formula_unit": 0.0, "dimensions_of_bonding": 3, "is_polar": true, "nearest_neighbours_Å": {"Cu–Cu": 2.51, "Pd–Cu": 2.55, "La–Cu": 3.0, "La–Pd": 3.01}, "neighbours": {"La1": "2 Pd at 3.01 Å, 5 Cu (4 at 3.05 and 1 at 3.62 Å) and 6 La (4 at 3.93 and 2 at 3.95 Å)", "La2": "7 Cu (2 at 3.00, 4 at 3.10 and 1 at 3.44 Å) and 6 La (4 at 3.93 and 2 at 3.95 Å)", "La3": "4 Pd at 3.18 Å, 8 Cu (4 at 3.22, 2 at 3.25 and 2 at 3.33 Å) and 2 La at 3.95 Å", "Pd": "3 Cu (1 at 2.55 and 2 at 2.62 Å) and 6 La (2 at 3.01 and 4 at 3.18 Å)", "Cu1": "2 Pd at 2.62 Å (112° apart) and 7 La (4 at 3.05, 2 at 3.33 and 1 at 3.44 Å)", "Cu2": "2 Cu at 2.51 Å (120° apart) and 7 La (4 at 3.10, 2 at 3.25 and 1 at 3.62 Å)", "Cu3": "2 Cu at 2.51 Å, 1 Pd at 2.55 Å and 6 La (2 at 3.00 and 4 at 3.22 Å)"}, "shortest_distances_of_other_pairs_Å": {"Pd–Pd": 3.95}, "lowest_mixture_of_other_formulas": [{"formula": "LaCu2", "space_group": "P6/mmm", "share_of_atoms": 0.643, "formation_energy_eV_per_atom": -0.195, "structure_is_from": "the Materials Project"}, {"formula": "LaPd", "space_group": "Cmcm", "share_of_atoms": 0.179, "formation_energy_eV_per_atom": -0.844, "structure_is_from": "the Materials Project"}, {"formula": "La7Pd3", "space_group": "P6_3mc", "share_of_atoms": 0.179, "formation_energy_eV_per_atom": -0.534, "structure_is_from": "the Materials Project"}], "energy_above_that_mixture_meV_per_atom": 39}, "notes_on_the_results": {"notes": ["The hull is built from a list of measured and predicted phases of these elements, in the same method. Most of those were relaxed by a learned potential and then loosely by DFT, which in a few left the potential's cell as it was. Unlike the crystal, the competing phases and elements weren't searched for opposed orders of spins that no one atom holds, which could lower some of them.", "The relaxed crystal is itself among the listed phases, one from Alexandria.", "Each spin is spread over several atoms or lies between them. The spin density's absolute value adds up to 0.81 μB per formula unit, and the moments within atomic spheres, without their signs, to 0.21. The state that counts as parallel spins has a net moment of 0.64 μB per formula unit, though part of that state's own spin density is opposed, so that its absolute value adds up to 0.83. DFT often gives a metal weak moments that the real one lacks, so this one's may not be real."]}, "run_times": {"relaxation_and_ground_state": ["The learned potential PET-MAD, first guess at the structure, which DFT may not use (7 atoms): 12 s on 4 vCPUs (AMD EPYC).", "r²SCAN single point, 23 runs: from 10 s (7 atoms, 200 k-points, light settings) to 6.6 min (14 atoms, 280 k-points, spin-polarised) on 4 vCPUs, summing to 38 min.", "r²SCAN single point, 6 runs (spin-polarised): from 34 s (14 atoms, 100 k-points, light settings) to 8.7 min (14 atoms, 640 k-points) on 16 vCPUs, summing to 19 min.", "r²SCAN relaxation, 2 runs (7 atoms, 240 k-points): 18 s (5 steps) and 38 s (spin-polarised, 6 steps) on 16 vCPUs (AMD EPYC).", "r²SCAN single point with band energies (14 atoms, 280 k-points, bands at 156 k-points, spin-polarised): 6.8 min on 4 vCPUs (Intel Xeon).", "Together these used 8.4 vCPU-hours."]}}